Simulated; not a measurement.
{"formula": "Cu3VS4", "space_group": "P-43m", "property": "the paramagnet's gap, local moments and mass enhancement, from its d electrons' repulsion", "method": {"name": "DFT+DMFT, starting from the crystal as relaxed in r²SCAN", "program": "w2dynamics 1.1.5; Quantum ESPRESSO 7.5; TRIQS 4.0.2", "settings": {"double_counting": "fixed", "kelvin": 600, "anion_u": true}, "run_in": "r²SCAN+DMFT at 600 K with a fixed double counting", "by_quantity": ["band gap: r²SCAN+DMFT at 600 K with a fixed double counting, paramagnetic"], "in_general": "Dynamical mean-field theory solves open d shells' density–density repulsion by quantum Monte Carlo, without magnetic order, spin–orbit coupling or correlations between atoms. It starts from DFT, with a fixed U lowering anions' p levels. U is from linear response (±0.5 eV), and J 70% of the atom's. Gaps are mostly within 1 eV of measurement (Fe₂O₃'s is nearly doubled), γ within about threefold. Some Mott insulators stay metallic. Its bands are r²SCAN's, or PBEsol's if that loop fails, lets a d count run away or loses a high spin. In our tests its gaps on r²SCAN's and PBEsol's bands differed by up to about 0.8 eV, either way. On r²SCAN's its γ was lower in 9 of 10 metals, typically by 15%, and so further below measurement in 8. On r²SCAN's bands over a third of the high-spin oxides of Mn, Fe and Co didn't settle, and so got no values. On PBEsol's, the fluoride MnF₂'s gap is 2 to 4 eV too narrow. Quantum ESPRESSO gives the bands and U. TRIQS gives the orbitals and lattice sums, and w2dynamics the Monte Carlo, which TRIQS repeats. Our own scripts run the loop, fit the self-energy, and derive gaps, masses and γ.", "caveats": ["A broad band may give none, though it holds many states. The gap is found from a self-energy that is continued from imaginary frequencies, so gaps that differ by under about 0.4 eV may differ only by noise.", "Hund's coupling, the double counting and the use of a U on anions were chosen here to suit measured gaps, masses and heat capacities, perhaps including this crystal's."]}, "values": {"paramagnet's_state_by_DMFT_(insulator_semimetal_bad_metal_damped_metal_or_Fermi_liquid)": "insulator", "paramagnet's_gap_by_DMFT_in_eV": 1.1, "magnetic_ions'_share_of_the_states_at_the_poorer_edge_of_the_gap_by_DMFT_taken_as_0_if_there_is_no_gap_or_a_wide_band_sets_it_in_%": 0, "mass_enhancement_by_DMFT": null, "electronic_heat_capacity_coefficient_γ_by_DMFT_per_formula_unit_in_mJ/(mol_K²)": null, "paramagnet's_largest_lasting_local_moment_along_one_axis_by_DMFT_in_μB": 0, "largest_instantaneous_local_moment_along_one_axis_by_DMFT_in_μB": 1.73}, "structure": {"cell": {"a": 5.377}, "sites": [["Cu", "3c", 0, 0.5, 0.5], ["V", "1b", 0.5, 0.5, 0.5], ["S", "4e", 0.2634, 0.2634, 0.2634]], "relaxed_in": "r²SCAN", "starting_structure": "a measured one from the Crystallography Open Database"}, "notes_on_the_results": {"notes": ["DFT+DMFT of the paramagnet at 600 K, by w2dynamics and TRIQS on Quantum ESPRESSO's r²SCAN bands without spin (with a GGA's pseudopotentials). The p levels are lowered by a fixed U, from linear response in other compounds: 3 eV on S. The d shells have U from linear response in PBEsol and J at 70% of the free atom's: 4.8 and 0.64 eV for V. Those of Cu have too few states just above or just below the Fermi level to count as open, and were left as bands. The double counting is fixed at the bands' own d counts, which holds the shells near those, in place of the density's feedback.", "The paramagnet is an insulator, with a gap of 1.1 eV, where the bands have a gap of 1.2 eV. In their nearest 0.5 eV, the main bodies of states are 7% V d on the filled side and 61% V d on the empty one.", "V's d shell holds 3.79 electrons with its share of the bonds (3.81 in the bands), and that number fluctuates by ±1.00. Electrons in each orbital: e 0.65 × 2; t₂ 0.83 × 3.", "V's moment is 1.73 μB at any instant, as a root mean square along one axis, and 0.00 μB of that lasts rather than being screened. Its d states peak at about −2.4 and +0.8 eV from the middle of the gap. Peaks that lie over 1 eV away are rough, and may merge. A broad band may give none, though it holds many states. The gap is found from a self-energy that is continued from imaginary frequencies, so gaps that differ by under about 0.4 eV may differ only by noise."]}, "run_times": {"this_calculation": ["Quantum ESPRESSO, DFPT@PBEsol linear-response Hubbard U with its ground state (8 atoms, 1 perturbed atom, coarse k- and q-meshes): 3.9 min on 16 vCPUs (Intel Xeon)."]}}